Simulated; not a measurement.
{"material": "amorphous SiO₂/largely crystalline HfO₂ with an oxide layer of 75% Ba and 25% Mg", "family": "dipole layers between amorphous silica and largely crystalline hafnia", "design": {"dopant": "Ba", "codopant": "Mg", "share": 25}, "added_cations_1e14_per_cm2": {"Ba": 5.44, "Mg": 1.81}, "method": "Learned potentials made this structure. NEP89 quenched the two films, and PET-MAD relaxed them, and then, with every mass set to 25 u, melted the middle of the stack at 5000 K, held it at 3200 K for 4.5 ps, cooled it to 1400 K in 9 ps and then to 100 K, and relaxed it. r²SCAN at 500 eV (PAW, Γ point, dipole correction) then relaxed it for up to 12 steps, towards 0.12 eV/Å. Atoms tagged 0 stayed where the potentials put them, and those tagged 2 moved as one body. The undoped stacks' and crystalline oxides' values were calculated beforehand in the DFT code, with the same PAW files. A threshold shift is the vacuum step of a blank, which is the same stack with a layer of HfO₂, less this stack's.", "check_against_measurements": "This method missed its check: for six elements, differences between mean shifts were 0.32 V off, where 0.25 was allowed and predicting no change gives 0.44. That supports a large change's direction, and not its size. The other quantities are unchecked. No measured shift was compared for Ba.", "limits": "There is no silicon channel, gate metal or fixed charge, and the layer was put at the interface by hand. The potentials have no explicit long-range electrostatics. PET-MAD's energies favour large dipoles more than r²SCAN's do, so it probably exaggerates differences between layers. The slab's free faces can set its gap. The melt's height is fixed by an assumed volume for each oxide, which the added thickness mostly repeats.", "note": "This is one small glass. Its step scatters from glass to glass by 0.6 to 1.2 V, depending on the layer, so only the mean of many is a prediction. A state's shares are as the DFT code divides it among the atoms, and another division would give other shares.", "zero_of_the_shifts": "The blank only adds HfO₂ to HfO₂, which should shift nothing, yet its vacuum step lies 0.26 ± 0.05 V from that of the stack with no layer, for an unknown cause. So the zero of these shifts is unsure by about that much, and those from the blank were mostly more negative than the measured ones.", "threshold_shift_of_all_cells_V": {"mean": -1.314, "standard_error": 0.082, "cells": 126, "mean_from_the_stack_with_no_layer": -1.048}, "r2SCAN": {"vacuum_step_hafnia_less_silica_eV": 0.941, "slab_gap_eV": 3.162, "highest_filled_state_shares": {"O": 0.96, "Si": 0.0, "Hf": 0.04, "Ba": 0.0, "Mg": 0.0}, "lowest_empty_state_shares": {"O": 0.65, "Si": 0.24, "Hf": 0.0, "Ba": 0.11, "Mg": 0.01}, "threshold_shift_V": -2.49, "largest_force_left_eV_per_angstrom": 0.105, "dopants": {"Ba": {"effective_coordination_number": 5.25, "oxygen_bond_angstrom": 2.664, "share_of_its_oxygens_on_Si": 0.64, "share_of_its_oxygens_on_Hf": 0.52}, "Mg": {"effective_coordination_number": 4.39, "oxygen_bond_angstrom": 1.998, "share_of_its_oxygens_on_Si": 0.44, "share_of_its_oxygens_on_Hf": 0.56}}, "Si_O_Si_bridges": 42, "oxygens_on_one_Si": 12, "O_O_bonds": 0}, "structure_from_the_learned_potentials": {"cell_angstrom": [10.5, 10.5, 29.0], "elements": "O O Si O O O O O O O Si O O O Si Si O O Si Si O O Si Si O O Si O Si Si O Si Si Si Si Si O Si Si O Si O Si O O O O O Si O O O O O O Si O O O O O O O Si O O Si O O O O O Hf O O Hf O O O O O Hf Hf Hf O Hf O O O O Hf O O O Hf O O Hf Hf O O O O O O O Hf O O O Hf Hf Hf O O O O O O O O Hf O O O Hf Hf Hf O Hf O Hf O O Hf O O O O Hf Hf Hf O O Ba O O O Mg Ba O O Ba Ba O Mg O O Ba Ba", "tags": "0101110100101101000010010111110001110000000001010000111101111101111110002112122122111122222122111122112112122111211221212211211212222112112212211111111111111111", "positions_angstrom": [[8.918, 8.432, 8.275], [2.998, 0.696, 15.786], [9.775, 1.052, 7.041], [8.485, 1.454, 13.067], [0.671, 0.695, 11.132], [5.423, 0.845, 11.028], [4.837, 8.443, 7.873], [0.159, 8.848, 10.099], [6.283, 1.078, 8.489], [0.777, 1.049, 6.454], [8.204, 6.274, 11.914], [5.702, 6.305, 5.445], [4.698, 0.379, 13.88], [5.128, 6.584, 9.878], [7.134, 6.383, 6.317], [3.993, 10.076, 15.129], [3.78, 4.45, 5.19], [2.109, 9.531, 5.329], [1.842, 8.138, 6.171], [5.511, 2.351, 7.843], [6.619, 6.677, 12.087], [2.535, 3.349, 7.144], [4.111, 5.93, 5.84], [8.519, 3.564, 10.341], [6.579, 3.515, 7.621], [9.692, 9.621, 12.492], [0.322, 1.606, 9.839], [2.48, 6.954, 10.431], [0.432, 9.626, 11.468], [9.74, 7.643, 9.512], [4.159, 5.885, 7.464], [8.142, 3.76, 7.343], [2.794, 3.078, 8.713], [9.598, 6.244, 14.907], [1.454, 5.644, 10.272], [2.931, 8.382, 10.965], [8.94, 2.442, 6.742], [2.239, 0.499, 6.027], [9.228, 8.556, 6.685], [8.087, 7.658, 5.915], [5.133, 6.892, 8.308], [8.111, 5.044, 6.318], [3.501, 2.99, 5.879], [4.367, 2.756, 8.912], [4.866, 2.257, 6.369], [9.94, 2.783, 10.567], [2.849, 6.98, 5.522], [4.334, 5.443, 12.224], [3.508, 9.333, 8.202], [3.264, 0.193, 7.309], [6.653, 6.576, 7.859], [2.259, 8.384, 7.74], [8.719, 7.215, 10.715], [0.228, 6.342, 9.319], [0.983, 5.144, 11.704], [8.291, 0.047, 12.322], [0.204, 7.961, 6.227], [2.304, 4.475, 9.461], [7.179, 2.66, 10.453], [4.372, 8.132, 11.81], [7.963, 0.205, 10.67], [8.56, 6.718, 16.104], [8.663, 4.085, 8.854], [6.699, 1.097, 10.115], [3.326, 9.472, 9.816], [8.346, 4.692, 11.498], [5.095, 6.6, 11.486], [1.79, 1.965, 9.296], [8.788, 6.466, 13.416], [9.102, 10.183, 6.432], [2.8, 1.732, 5.097], [9.939, 0.973, 8.661], [10.27, 7.985, 23.477], [5.057, 10.242, 20.137], [6.707, 4.918, 17.956], [6.77, 2.738, 23.479], [4.96, 6.499, 15.767], [1.523, 4.031, 23.851], [3.27, 1.262, 22.09], [3.181, 0.971, 18.522], [10.268, 9.237, 21.893], [3.27, 2.736, 23.477], [5.165, 1.209, 18.641], [10.415, 9.038, 19.785], [8.641, 2.846, 19.519], [8.144, 6.39, 18.133], [8.52, 1.592, 23.903], [3.27, 6.513, 22.091], [6.771, 6.512, 22.091], [8.518, 9.281, 23.851], [8.52, 5.4, 22.378], [6.556, 7.838, 18.024], [10.271, 6.515, 22.087], [1.519, 1.59, 23.901], [2.63, 2.308, 16.904], [5.594, 2.527, 19.906], [4.359, 7.865, 19.512], [4.558, 7.767, 17.387], [3.27, 7.986, 23.478], [5.019, 1.59, 23.903], [0.943, 3.081, 18.224], [5.211, 9.566, 16.144], [10.269, 1.264, 22.091], [1.64, 7.909, 19.701], [6.028, 3.807, 14.911], [5.02, 6.84, 23.903], [5.049, 4.529, 16.428], [6.769, 9.236, 21.895], [10.269, 3.987, 21.897], [6.917, 0.202, 18.277], [6.96, 9.199, 19.657], [10.27, 4.131, 19.694], [6.771, 7.985, 23.478], [10.158, 10.043, 18.131], [0.969, 2.345, 15.656], [5.016, 4.031, 23.852], [8.516, 4.032, 23.853], [2.979, 8.931, 17.62], [6.77, 1.263, 22.091], [3.703, 5.892, 17.871], [8.522, 6.84, 23.903], [5.02, 0.15, 22.378], [0.379, 7.171, 14.918], [8.817, 2.039, 16.828], [3.27, 3.986, 21.893], [3.275, 6.164, 19.753], [6.836, 3.997, 19.818], [1.518, 0.15, 22.376], [5.052, 5.279, 20.289], [5.02, 5.4, 22.379], [5.019, 9.28, 23.851], [8.518, 0.151, 22.378], [6.769, 3.985, 21.895], [1.381, 10.443, 20.315], [3.02, 9.525, 19.573], [1.518, 9.281, 23.849], [3.178, 3.994, 15.877], [9.754, 5.087, 17.937], [3.27, 9.235, 21.894], [10.27, 2.736, 23.479], [10.134, 3.402, 16.676], [1.519, 5.401, 22.379], [1.518, 6.84, 23.903], [1.474, 5.205, 20.234], [2.659, 6.311, 14.208], [1.856, 9.027, 12.008], [3.168, 8.761, 14.705], [8.547, 10.33, 20.276], [8.814, 1.023, 18.596], [6.737, 7.866, 14.715], [8.678, 7.88, 19.403], [4.855, 2.532, 17.142], [0.232, 3.012, 13.144], [0.864, 9.551, 15.983], [7.101, 9.668, 12.949], [5.283, 9.957, 12.322], [9.882, 4.641, 15.009], [8.493, 5.329, 20.17], [6.906, 1.358, 15.425], [5.252, 3.085, 12.641]]}, "structure_after_r2SCAN": {"cell_angstrom": [10.5, 10.5, 29.0], "elements": "O O Si O O O O O O O Si O O O Si Si O O Si Si O O Si Si O O Si O Si Si O Si Si Si Si Si O Si Si O Si O Si O O O O O Si O O O O O O Si O O O O O O O Si O O Si O O O O O Hf O O Hf O O O O O Hf Hf Hf O Hf O O O O Hf O O O Hf O O Hf Hf O O O O O O O Hf O O O Hf Hf Hf O O O O O O O O Hf O O O Hf Hf Hf O Hf O Hf O O Hf O O O O Hf Hf Hf O O Ba O O O Mg Ba O O Ba Ba O Mg O O Ba Ba", "tags": "0101110100101101000010010111110001110000000001010000111101111101111110002112122122111122222122111122112112122111211221212211211212222112112212211111111111111111", "positions_angstrom": [[8.918, 8.432, 8.275], [2.81, 0.638, 15.621], [9.775, 1.052, 7.041], [8.452, 1.405, 13.032], [0.655, 0.672, 11.115], [5.399, 0.81, 10.988], [4.837, 8.443, 7.873], [0.129, 8.832, 10.08], [6.283, 1.078, 8.489], [0.777, 1.049, 6.454], [8.139, 6.26, 11.886], [5.702, 6.305, 5.445], [4.527, 0.342, 13.748], [5.095, 6.549, 9.852], [7.134, 6.383, 6.317], [3.796, 10.011, 14.97], [3.78, 4.45, 5.19], [2.109, 9.531, 5.329], [1.842, 8.138, 6.171], [5.511, 2.351, 7.843], [6.551, 6.628, 12.034], [2.535, 3.349, 7.144], [4.111, 5.93, 5.84], [8.503, 3.55, 10.34], [6.579, 3.515, 7.621], [9.657, 9.581, 12.467], [0.318, 1.603, 9.843], [2.446, 6.959, 10.365], [0.399, 9.606, 11.453], [9.713, 7.624, 9.514], [4.159, 5.885, 7.464], [8.142, 3.76, 7.343], [2.794, 3.078, 8.713], [9.464, 6.209, 14.87], [1.432, 5.643, 10.242], [2.9, 8.368, 10.942], [8.94, 2.442, 6.742], [2.239, 0.499, 6.027], [9.228, 8.556, 6.685], [8.087, 7.658, 5.915], [5.133, 6.892, 8.308], [8.111, 5.044, 6.318], [3.501, 2.99, 5.879], [4.367, 2.756, 8.912], [4.866, 2.257, 6.369], [9.927, 2.774, 10.551], [2.849, 6.98, 5.522], [4.231, 5.403, 12.153], [3.508, 9.333, 8.202], [3.264, 0.193, 7.309], [6.653, 6.576, 7.859], [2.259, 8.384, 7.74], [8.665, 7.202, 10.684], [0.201, 6.331, 9.288], [0.971, 5.141, 11.671], [8.251, -0.0, 12.305], [0.204, 7.961, 6.227], [2.292, 4.476, 9.435], [7.172, 2.642, 10.442], [4.337, 8.093, 11.765], [7.942, 0.166, 10.649], [8.389, 6.661, 16.027], [8.663, 4.085, 8.854], [6.691, 1.084, 10.12], [3.309, 9.473, 9.806], [8.344, 4.688, 11.472], [5.03, 6.556, 11.462], [1.791, 1.968, 9.3], [8.692, 6.477, 13.379], [9.102, 10.183, 6.432], [2.8, 1.732, 5.097], [9.939, 0.973, 8.661], [10.011, 7.887, 23.318], [4.805, 10.129, 19.963], [6.454, 4.835, 17.804], [6.51, 2.639, 23.32], [4.741, 6.411, 15.612], [1.263, 3.932, 23.692], [3.01, 1.164, 21.931], [2.928, 0.889, 18.36], [10.009, 9.138, 21.734], [3.011, 2.638, 23.318], [4.913, 1.113, 18.512], [10.16, 8.963, 19.634], [8.386, 2.764, 19.378], [7.914, 6.291, 18.045], [8.261, 1.493, 23.745], [3.01, 6.415, 21.933], [6.512, 6.414, 21.932], [8.259, 9.182, 23.692], [8.261, 5.302, 22.22], [6.312, 7.745, 17.874], [10.012, 6.416, 21.929], [1.26, 1.491, 23.743], [2.41, 2.232, 16.766], [5.362, 2.412, 19.777], [4.077, 7.756, 19.345], [4.317, 7.664, 17.252], [3.011, 7.888, 23.32], [4.76, 1.492, 23.744], [0.717, 2.99, 18.097], [4.996, 9.481, 15.983], [10.01, 1.165, 21.932], [1.368, 7.832, 19.507], [5.851, 3.714, 14.805], [4.761, 6.742, 23.744], [4.834, 4.448, 16.3], [6.51, 9.137, 21.736], [10.01, 3.889, 21.738], [6.661, 0.125, 18.099], [6.724, 9.123, 19.502], [10.021, 4.032, 19.57], [6.512, 7.887, 23.319], [9.891, 9.955, 17.969], [0.736, 2.236, 15.543], [4.756, 3.932, 23.693], [8.257, 3.934, 23.694], [2.756, 8.857, 17.447], [6.511, 1.165, 21.933], [3.466, 5.78, 17.709], [8.263, 6.741, 23.745], [4.76, 0.051, 22.22], [0.25, 7.121, 14.893], [8.579, 1.974, 16.704], [3.01, 3.888, 21.735], [3.019, 6.053, 19.602], [6.561, 3.908, 19.678], [1.259, 0.052, 22.217], [4.801, 5.178, 20.119], [4.76, 5.302, 22.22], [4.76, 9.182, 23.693], [8.259, 0.053, 22.22], [6.51, 3.887, 21.737], [1.12, 10.364, 20.142], [2.754, 9.436, 19.416], [1.259, 9.182, 23.691], [2.978, 3.895, 15.653], [9.518, 4.991, 17.804], [3.011, 9.136, 21.735], [10.011, 2.638, 23.32], [9.91, 3.318, 16.574], [1.26, 5.302, 22.22], [1.259, 6.742, 23.745], [1.215, 5.116, 20.07], [2.477, 6.233, 14.109], [1.822, 9.007, 11.971], [2.978, 8.716, 14.505], [8.291, 10.252, 20.112], [8.561, 0.947, 18.458], [6.569, 7.796, 14.698], [8.422, 7.802, 19.275], [4.613, 2.481, 17.039], [0.13, 2.974, 13.142], [0.685, 9.51, 15.88], [7.054, 9.626, 12.924], [5.247, 9.908, 12.268], [9.74, 4.606, 14.925], [8.223, 5.247, 20.003], [6.69, 1.246, 15.348], [4.94, 2.983, 12.645]]}, "run_times": ["melt and quench of 2 cells with the learned potential PET-MAD, 64 runs (160 atoms): 1,938 to 5,224 s each on 4 vCPUs (AMD EPYC, Intel Xeon).", "r²SCAN relaxation, 127 runs (160 atoms): 118 to 1,087 s each on 16 vCPUs (AMD EPYC, Intel Xeon).", "HSE06 single point, 4 runs (160 atoms): 480 to 941 s each on 16 vCPUs (AMD EPYC, Intel Xeon)."]}